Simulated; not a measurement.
{"formula": "C14H28MnN2O12S2", "space_group": "P-1", "property": "effective masses", "method": {"name": "r²SCAN+rVV10 without spin–orbit coupling or phonons, as the bare bands' conductivity masses, averaged over each edge's carriers at 300 K", "program": "The DFT code and BoltzTraP2 26.3.1"}, "notes": ["A carrier's mass is the harmonic mean over directions.", "The distance to the next band is the least at one k-point, among the states within 0.1 eV of the edge.", "A density-of-states mass is that of one band with both spins which would hold as many carriers.", "The moments are held in their order, which a real crystal may have lost at 300 K. Another order, even of nearly the same energy, can halve or double a heavy mass.", "Values are capped at 50 mₑ. A heavier mass is only rough, and the interpolation's noise can make it far too light.", "Coordinates of k are in the reciprocal axes of the conventional cell.", "The remaining notes are on the crystal's structure and ground state.", "Without a U, the gap in r²SCAN+rVV10 of a compound with moments on an open d shell can be several times too narrow.", "r²SCAN+rVV10 can choose the wrong magnetic order, or give one to a crystal that really has none."], "caution": "Some of these results are doubtful; see the notes after them.", "values": {"electron_mass_mₑ": 2.6, "electron_masses_by_direction_mₑ": {"at 3° from [1−10]": 1.0, "at 16° from [110]": 7.0, "at 6° from c": 22}, "electron_density_of_states_mass_mₑ": 3.1, "effective_density_of_conduction_states_at_300_K_per_cm3": 1.4e+20, "conduction_bottom_at": "zone-boundary point k = (0, 0, 0.5)", "distance_to_the_next_conduction_band_of_its_spin_eV": 0.27, "distance_to_the_conduction_bottom_of_the_other_spin_eV": 0.0, "hole_mass_mₑ": "over 50", "hole_masses_by_direction_mₑ": {"at 3° from b": "over 50", "at 7° from the normal to the bc plane": "over 50", "at 4° from the normal to the ab plane": "over 50"}, "hole_density_of_states_mass_mₑ": 13, "effective_density_of_valence_states_at_300_K_per_cm3": 1.2e+21, "valence_top_at": "zone-boundary point k = (0, 0.5, 0.5)", "distance_to_the_next_valence_band_of_its_spin_eV": 0.34, "distance_to_the_valence_top_of_the_other_spin_eV": 1.27}, "structure": {"cell": {"a": 6.599, "b": 7.998, "c": 10.858, "alpha": 81.87, "beta": 78.39, "gamma": 75}, "sites": [["N", "2i", 0.3126, 0.5998, 0.8129], ["H", "2i", 0.001, 0.42, 0.4162], ["H", "2i", 0.0833, 0.2131, 0.6039], ["H", "2i", 0.1637, 0.6829, 0.8299], ["H", "2i", 0.1603, 0.975, 0.297], ["H", "2i", 0.1783, 0.6574, 0.0976], ["H", "2i", 0.2465, 0.4229, 0.7113], ["H", "2i", 0.2998, 0.1524, 0.8842], ["H", "2i", 0.3224, 0.5037, 0.8874], ["H", "2i", 0.3676, 0.7524, 0.0542], ["H", "2i", 0.3864, 0.969, 0.8361], ["H", "2i", 0.4258, 0.6701, 0.8094], ["H", "2i", 0.4272, 0.255, 0.434], ["H", "2i", 0.5131, 0.4448, 0.6764], ["H", "2i", 0.4852, 0.957, 0.3838], ["Mn", "1a", 0, 0, 0], ["C", "2i", 0.06, 0.7776, 0.4338], ["C", "2i", 0.1064, 0.6613, 0.5381], ["C", "2i", 0.1964, 0.884, 0.3779], ["C", "2i", 0.2922, 0.6473, 0.5852], ["C", "2i", 0.3464, 0.5157, 0.6937], ["C", "2i", 0.379, 0.8739, 0.427], ["C", "2i", 0.4278, 0.7553, 0.5295], ["O", "2i", 0.0887, 0.17, 0.1154], ["O", "2i", 0.1222, 0.456, 0.1409], ["O", "2i", 0.2128, 0.7696, 0.0653], ["O", "2i", 0.255, 0.0604, 0.8534], ["O", "2i", 0.3589, 0.2929, 0.9738], ["O", "2i", 0.3951, 0.2023, 0.1926], ["S", "2i", 0.2402, 0.2819, 0.1072]], "relaxed_in": "r²SCAN+rVV10", "starting_structure": "a measured one from the Crystallography Open Database"}, "ground_state": {"method": "r²SCAN+rVV10", "program": "dft", "energy_above_hull_meV_per_atom": 114, "magnetic_order": "ferromagnetic", "kind_of_order_is_decided_in_this_method": false}, "notes_on_the_results": {"notes": ["Holes, whose edge lies at the zone-boundary point k = (0, 0.5, 0.5): 200 mₑ at 3° from b, 780 at 7° from the normal to the bc plane and 5600 at 4° from the normal to the ab plane, with a harmonic mean of 470. Their density-of-states mass, that of one band with both spins which would hold as many carriers as all their valleys do, is 13.2 mₑ. At the edge's own wavevector, the next band of its spin lies 0.47 eV lower. Among the states within 0.1 eV of the edge, that vertical distance falls to about 0.34 eV. The other spin's edge lies about 1.27 eV lower.", "The remaining notes are on the crystal's structure and ground state.", "Its volume ends 6% smaller than in the measured structure from which it began. The calculation leaves out thermal and zero-point expansion.", "The magnetic order is undecided, since the lowest states are too close to rank with confidence."], "on_the_method": {"known_error": "We have no test on magnets or on crystals of molecules or on bands as narrow as its holes', whose masses depend strongly on the functional, and whose real carriers often hop as small polarons."}}, "run_times": {"this_property": ["r²SCAN+rVV10 single point with band energies, 5 runs (59 atoms, 80 k-points, spin-polarised): from 35 s (bands at 55 k-points) to 2.4 min (bands at 320 k-points) on 16 vCPUs, summing to 7.6 min.", "BoltzTraP2, band interpolation and Boltzmann transport (59 atoms, 6 bands, 583 irreducible k-points): 6 s on 4 vCPUs (AMD EPYC).", "Together these used 2.0 vCPU-hours."]}}